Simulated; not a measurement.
{"formula": "CdGa2Se4", "space_group": "I-4", "property": "infrared spectrum", "method": {"name": "r²SCAN+rVV10, from the harmonic vibrations at Γ and the Born charges, with the response to a field in r²SCAN", "program": "dft", "known_error": "In our tests of r²SCAN on 200 measured infrared and Raman lines of 41 crystals, half of the frequencies were within 1.6% and nine in ten within 7%, soft ones worst, but no intensity was compared with a measurement."}, "notes": ["By symmetry, the optical modes are 3A, seen in Raman spectra alone; and 5B + 5E, seen in both Raman and infrared spectra.", "Only a few kinds of bond are examined in naming a mode's motion, so it may also stretch others.", "The lines are at their harmonic, transverse frequencies. Stability away from Γ wasn't calculated. Intensities are areas, averaged over directions and for a mole of the formula as it's written. A relative one has the largest as 100, and is null where symmetry forbids the line. Brackets give the direction of the field that is absorbed. Only the main shares of the kinetic energy are given.", "The remaining notes are on the crystal's structure and ground state.", "The gap in r²SCAN+rVV10 is typically 20 to 30% too narrow, by our tests."], "caution": "The crystal's structure or ground state is in some doubt; see the notes after the results.", "structure": {"cell": {"a": 5.764, "c": 10.745}, "sites": [["Cd", "2a", 0, 0, 0], ["Ga", "2b", 0, 0, 0.5], ["Ga", "2c", 0, 0.5, 0.25], ["Se", "8g", 0.2399, 0.2251, 0.3611]], "relaxed_in": "r²SCAN+rVV10", "starting_structure": "a measured one from the Crystallography Open Database"}, "values": {"infrared_active_lines": 10, "strongest_line_cm-1": 237, "its_intensity_km_per_mol": 482, "total_intensity_km_per_mol": 1304, "highest_polar_longitudinal_frequency_cm-1": 274, "lines": [{"frequency_cm-1": 65, "symmetry": "E (⊥ c)", "relative_intensity": 4, "raman_active": true, "kinetic_energy": "Se 49%, Cd 39%"}, {"frequency_cm-1": 73, "symmetry": "B (∥ c)", "relative_intensity": 0, "raman_active": true, "kinetic_energy": "Cd 52%, Se 25%, Ga 23%"}, {"frequency_cm-1": 102, "symmetry": "E (⊥ c)", "relative_intensity": 0, "raman_active": true, "kinetic_energy": "Se 50%, Ga 45%"}, {"frequency_cm-1": 120, "symmetry": "B (∥ c)", "relative_intensity": 8, "raman_active": true, "kinetic_energy": "Se 63%, Ga 36%"}, {"frequency_cm-1": 138, "symmetry": "A", "relative_intensity": null, "raman_active": true, "kinetic_energy": "Se 100%"}, {"frequency_cm-1": 174, "symmetry": "E (⊥ c)", "relative_intensity": 33, "raman_active": true, "kinetic_energy": "Se 59%, Cd 36%"}, {"frequency_cm-1": 183, "symmetry": "A", "relative_intensity": null, "raman_active": true, "kinetic_energy": "Se 100%"}, {"frequency_cm-1": 192, "symmetry": "B (∥ c)", "relative_intensity": 30, "raman_active": true, "kinetic_energy": "Se 61%, Cd 27%"}, {"frequency_cm-1": 205, "symmetry": "A", "relative_intensity": null, "raman_active": true, "kinetic_energy": "Se 100%", "motion": "stretches Ga–Se"}, {"frequency_cm-1": 216, "symmetry": "B (∥ c)", "relative_intensity": 32, "raman_active": true, "kinetic_energy": "Se 50%, Ga 49%", "motion": "stretches Ga–Se"}, {"frequency_cm-1": 237, "symmetry": "E (⊥ c)", "relative_intensity": 100, "raman_active": true, "kinetic_energy": "Ga 52%, Se 48%", "motion": "stretches Ga–Se"}, {"frequency_cm-1": 250, "symmetry": "E (⊥ c)", "relative_intensity": 39, "raman_active": true, "kinetic_energy": "Ga 62%, Se 38%", "motion": "stretches Ga–Se"}, {"frequency_cm-1": 259, "symmetry": "B (∥ c)", "relative_intensity": 23, "raman_active": true, "kinetic_energy": "Ga 55%, Se 45%", "motion": "stretches Ga–Se"}]}, "measured": ["The measured highest Raman-active phonon that isn't an LO mode is 257 cm⁻¹, at room temperature, by Raman scattering, on a single crystal (Gomis et al., Journal of Applied Physics, 2012).", "A measured frequency includes anharmonicity, which a harmonic one leaves out, and a mode that the measurement doesn't see can lie higher."], "ground_state": {"method": "r²SCAN+rVV10", "program": "dft", "energy_above_hull_meV_per_atom": 0, "magnetic_order": "none"}, "notes_on_the_results": {"notes": ["The Born charges, as means over directions and each element's atoms, are 2.25 for Cd, 2.63 for Ga and −1.88 for Se. A line's dipole needn't follow from the mean Born charges, since their principal values run from −2.50 to −1.04 for Se.", "The remaining notes are on the crystal's structure and ground state.", "Only estimates put some other structures of this formula higher, so one may still be lower. They rest partly on a stored DFT result in the DFT code's r²SCAN+D4, shifted by a fit to the scale of the DFT code's r²SCAN+rVV10, and partly on a structure that a learned potential relaxed, and DFT didn't."]}, "run_times": {"this_property": ["r²SCAN+rVV10 finite-difference Γ-point phonons with their ground state (7 atoms, 5×5×5 k-mesh): 34 s on 16 vCPUs (AMD EPYC).", "r²SCAN DFPT permittivity and Born charges with their ground state (7 atoms, 5×5×5 k-mesh, further k-points of its own for the field's response): 23 s on 16 vCPUs (AMD EPYC).", "Together these used 15 vCPU-minutes."]}}